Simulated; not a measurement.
{"subject": "Diffusion of one Na adatom on Si(111), with one H on each top Si atom", "series": ["Adatoms on Si(111), with one H on each top Si atom, in which the adatom changes"], "substrate": "The cell has H₁₈Si₅₄ and one adatom, in 11.53 × 11.53 Å at 120°, and is 25.5 Å high. The slab was cut from the bulk crystal, with 3 bilayers and an H-capped back. The lowest bilayer and its H are held. Its lattice constants are r²SCAN+rVV10's. The clean slab was relaxed in each semilocal method, also from one random shake, which found nothing lower by over 0.02 eV.", "method": {"r²SCAN+rVV10": "Plane-wave PAW in the DFT code, with a cutoff of 510 eV (the middle of a smooth one), 2 × 2 k-points centred on Γ, Gaussian smearing of 0.01 eV extrapolated to zero, and a dipole correction. Spin is collinear, with a free moment. Each site and saddle is converged to 0.03 eV/Å on DFT's own forces, and each saddle's DFT curvature along its path is negative or nearly zero, unless a doubt says otherwise. Forces had an SCF tolerance of 1e-6 eV an atom, which is looser than the default. Each energy had the default, and the program's search for lower electronic states.", "rev-vdW-DF2": "Converged in the same way in the same cell, with a cutoff of 510 eV. Its points began at r²SCAN+rVV10's, and it had no search of its own for other sites or paths.", "PBEsol": "Converged in the same way in the same cell, with a cutoff of 510 eV. Its points began at r²SCAN+rVV10's, and it had no search of its own for other sites or paths.", "HSE06+D3(BJ)": "Single points on r²SCAN+rVV10's structures, at 510 eV, with the search for lower electronic states. D3 has its published weights, under which its coefficients can jump along a path, so the barriers are HSE06's without it. Only each route's highest saddle was repeated.", "search": "The learned potential PET-MAD-S v1.6.0, corrected to this case's 14 r²SCAN+rVV10 points, proposed the structures. From 8 unlike places it found 2 sites and traced 2 paths between sites. Exchange with the surface's atoms isn't covered. Every energy here is DFT's, but which sites a saddle joins, and the stability of each point in other directions, rest on that corrected potential. Two uncorrected potentials also relaxed starts on and between the surface's caps, and gave no new low site. Routes that stop at a minimum beneath the surface weren't sought.", "left_out": "The energies have no zero-point or thermal part, and no spin–orbit coupling. The cell is neutral, and the surface has no defects but those named."}, "known_errors": ["Against 87 measured barriers on flat faces, mostly of metals, r²SCAN+rVV10's median error is 26% (0.08 eV), more often too high than too low, which misses our mark of 20%. Between cases that share an adatom or a substrate and differ by over 0.1 eV, it has the right order in 169 of 186 pairs, with a mean error of 47% of the mean difference. The measurements have errors too, and those of different laboratories sometimes differ severalfold. Only 9 of them aren't on metals (Ge(001), Si(001), TiO2(110), graphene), and there the median error is 31% (0.09 eV), or 26% in PBEsol.", "Against 26 measured adsorption energies of metal atoms, nearly all on metals, r²SCAN+rVV10's median error is 26% (0.53 eV; always guessing the measured median gives 15%), and it binds too strongly in 21. That misses our mark of 10%.", "A harder search from other starts, begun on another potential, was made for 19 random cases of this sort (4 slower ones, on the less symmetric faces above all, had not ended, and may do worse). It changed 1 of 18 barriers by over 0.03 eV (+0.12 eV), and 3 more had a value in only one of the searches. Rearranged structures are only met by chance, and it met one over 0.1 eV below the usual search's lowest in 4 of those cases. In one its lowest site was 0.1 eV (3%) lower.", "Thicker or wider slabs of this sort weren't tried with an adatom."], "meanings": "An adsorption energy is from the clean slab and the free atom, and is negative where the atom binds. A barrier for hopping is the highest saddle on the lowest route that was found from the adatom's lowest site to a copy of it, less that site's energy. A structure counts as rearranged, and not as a site, if an atom of the slab has left its place, or if the adatom lies over 2 Å below where it would touch the slab from above (by covalent radii). Hydrogen isn't counted in that height, and at a site the hydrogens may have turned, and one may have left its atom, by up to 4.2 Å.", "doubts": ["Some of these results are doubtful; see the notes after them."], "energies_eV": {"barrier for hopping, in the easiest direction": {"r²SCAN+rVV10": 0.169, "rev-vdW-DF2": 0.151, "PBEsol": 0.168, "HSE06": 0.169}, "adsorption energy": {"r²SCAN+rVV10": -0.909, "rev-vdW-DF2": -0.733, "PBEsol": -1.019, "HSE06+D3(BJ)": -0.925}}, "agreement_between_methods": ["The barrier for hopping spans 0.018 eV among these 4 methods, or 11% of their mean size.", "The adsorption energy spans 0.286 eV among these 4 methods, or 32% of their mean size.", "They agree on the sign of each energy that more than one of them gives."], "rates_per_second": {"about": "At 25, 100, 250 and 400 °C, for crossing one copy of that saddle from the site that its barrier counts from, by transition-state theory with no tunnelling or recrossing. Every method takes r²SCAN+rVV10's prefactors, which treat the adatom alone, on a held slab, as a quantum harmonic oscillator. The prefactors haven't been checked against measurements, and an error of 0.1 eV in a barrier changes a rate 49-fold at 25 °C and 5.6-fold at 400 °C.", "hopping, in the easiest direction": {"prefactor": "2.7e12, 2.8e12, 2.8e12, 2.8e12 (from vibrations of 4.0, 4.3 and 4.3 THz at the site, and 4.7 and 5.7 THz across the saddle)", "note": "The barrier is under 3 kT from 400 °C in r²SCAN+rVV10, rev-vdW-DF2, PBEsol and HSE06. The motion is then no longer by separate hops, and the rate is only a scale.", "r²SCAN+rVV10": "3.8e9, 1.4e10, 6.5e10, 1.5e11", "rev-vdW-DF2": "7.7e9, 2.5e10, 9.7e10, 2.0e11", "PBEsol": "4.0e9, 1.5e10, 6.6e10, 1.5e11", "HSE06": "3.8e9, 1.4e10, 6.5e10, 1.5e11", "fastest_over_slowest": "2, 1.8, 1.5, 1.4"}}, "routes_in_r²SCAN+rVV10": {"barrier for hopping, in the easiest direction": "Routes of this height span the whole plane. On the corrected potential one of them has 2 moves, of 2.2 and 2.2 Å, and advances by (-1.9, 3.3) Å."}, "sites_and_saddles_in_r²SCAN+rVV10": {"lowest site": {"nearest_neighbours_A": "3 H at 2.27, 3 Si at 2.99, 3 Si at 3.48", "height_over_the_clean_slab's_outermost_atom_A": 0.36, "most_displaced_atom_of_the_slab": "Si, by 0.12 Å", "adatom's_Hirshfeld_moment_muB": 0.0, "cell's_moment_muB": 0.5, "highest_filled_and_lowest_empty_level_at_the_sampled_k_points_from_the_vacuum_eV": {"HSE06+D3(BJ)": [-2.38, -2.26]}, "atoms_around_the_adatom_A": "Na 0.00 0.00 0.00; H 0.00 -2.23 -0.44; H 1.93 1.12 -0.44; H -1.93 1.11 -0.44; Si 1.95 1.12 -1.97; Si 0.00 -2.25 -1.97; Si -1.95 1.12 -1.97; Si 1.94 -1.12 -2.66; Si 0.00 2.24 -2.66; Si -1.94 -1.12 -2.66"}, "saddle of the hop": {"energy_over_the_lowest_site_eV": 0.169, "nearest_neighbours_A": "2 H at 2.15, 2 Si at 2.98, 1 Si at 3.10", "height_over_the_clean_slab's_outermost_atom_A": 0.61, "most_displaced_atom_of_the_slab": "H, by 0.15 Å", "adatom's_Hirshfeld_moment_muB": 0.0, "cell's_moment_muB": 0.5, "highest_filled_and_lowest_empty_level_at_the_sampled_k_points_from_the_vacuum_eV": {"HSE06+D3(BJ)": [-2.13, -2.03]}, "adatom's_rough_share_of_the_motion_along_the_path": 0.98, "atoms_around_the_adatom_A": "Na 0.00 0.00 0.00; H -1.06 -1.74 -0.71; H 0.97 1.78 -0.71; Si -1.03 -1.68 -2.24; Si 0.94 1.73 -2.24; Si 0.92 -0.53 -2.91; H 2.78 -1.60 -0.62; H -2.84 1.64 -0.63; Si 2.83 -1.63 -2.13; Si -2.90 1.67 -2.14; Si -2.95 -0.53 -2.91; Si -1.01 2.82 -2.91"}, "other site 1": {"energy_over_the_lowest_site_eV": 0.05, "nearest_neighbours_A": "2 H at 2.27, 1 H at 2.28, 1 Si at 2.94, 3 Si at 3.12", "height_over_the_clean_slab's_outermost_atom_A": 0.58, "most_displaced_atom_of_the_slab": "Si, by 0.11 Å", "adatom's_Hirshfeld_moment_muB": 0.0, "cell's_moment_muB": 0.5, "atoms_around_the_adatom_A": "Na 0.00 0.00 0.00; H -1.89 -1.09 -0.65; H 0.00 2.18 -0.65; H 1.89 -1.09 -0.65; Si 0.00 0.00 -2.94; Si -1.93 -1.11 -2.18; Si 0.00 2.23 -2.18; Si 1.93 -1.12 -2.18"}}, "clean_surface": {"band_edges_on_a_Γ_centred_3x3_mesh_from_the_vacuum_eV": {"r²SCAN+rVV10": [-4.92, -3.63], "HSE06+D3(BJ)": [-5.15, -3.44]}, "the_same_at_the_k_points_of_the_adatom's_runs,_which_can_miss_the_edges": {"r²SCAN+rVV10": [-4.92, -3.63], "HSE06+D3(BJ)": [-5.15, -3.44]}}, "free_atom": {"moment_muB": {"r²SCAN+rVV10": 1.0, "rev-vdW-DF2": 1.0, "PBEsol": 1.0, "HSE06+D3(BJ)": 1.0}}, "notes_on_the_results": {"doubts": ["Its lowest site leaves the surface's caps whole. One or two starts with the atom inside the surface's bonds to H gave no converged structure with such a bond open, which doesn't rule out a lower one.", "In r²SCAN+rVV10 the lowest site, saddle of the hop and other site 1 have partly filled or nearly touching levels, so the energy and moment there may depend on the cell and the k-mesh, and no polaron was sought.", "For the lowest site and saddle of the hop, the program warned in HSE06+D3(BJ) that the gap may close between the k-points."]}, "run_times": ["r²SCAN+rVV10 relaxation of a clean slab (72 atoms): 49 s on 16 vCPUs (AMD EPYC).", "search for sites and paths on the learned potential PET-MAD-S v1.6.0 (73 atoms): 164 s on 8 vCPUs (Intel Xeon).", "r²SCAN+rVV10 single points that steer the search in the DFT code, 4 runs (73 atoms): 12 to 22 s each on one H100.", "search for sites and paths on the learned potential PET-MAD-S v1.6.0, corrected to the DFT points so far, 2 runs (73 atoms): 130 to 264 s each on 8 vCPUs (AMD EPYC, Intel Xeon).", "r²SCAN+rVV10 points that settle a minimum, and its search for lower states, in the DFT code, 4 runs (73 atoms): 27 to 52 s each on one H100.", "r²SCAN+rVV10 points that settle a saddle, and its search for lower states, in the DFT code (73 atoms): 28 s on one H100.", "search for sites between the caps, on the learned potential PET-MAD-S v1.6.0 (73 atoms): 40 s on 16 vCPUs (AMD EPYC).", "search for sites between the caps, on the learned potential PET-OMat-S v1.0.0 (73 atoms): 25 s on 16 vCPUs (AMD EPYC).", "r²SCAN+rVV10 single point of a clean slab, with the search for lower states, in the DFT code (72 atoms): 60 s on 16 vCPUs (AMD EPYC).", "r²SCAN+rVV10 states of a free atom in the DFT code (1 atoms): 128 s on 8 vCPUs (Intel Xeon).", "r²SCAN+rVV10 single point of a clean slab, for its band edges, in the DFT code (72 atoms): 6 s on one H200.", "rev-vdW-DF2 relaxation of a clean slab, 2 runs (72 atoms): 23 to 64 s each on 16 vCPUs (AMD EPYC).", "rev-vdW-DF2 points that settle a minimum, and its search for lower states, in the DFT code, 3 runs (73 atoms): 21 to 27 s each on one H100.", "PBEsol relaxation of a clean slab, 2 runs (72 atoms): 12 to 44 s each on 16 vCPUs (AMD EPYC).", "PBEsol points that settle a minimum, and its search for lower states, in the DFT code, 3 runs (73 atoms): 24 to 27 s each on one H100.", "r²SCAN+rVV10 single points for the adatom's vibrations in the DFT code, 2 runs (73 atoms): 15 to 24 s each on one H100.", "rev-vdW-DF2 single point of a clean slab, with the search for lower states, in the DFT code (72 atoms): 39 s on 16 vCPUs (AMD EPYC).", "rev-vdW-DF2 states of a free atom in the DFT code (1 atoms): 24 s on 8 vCPUs (AMD EPYC).", "rev-vdW-DF2 points that settle a saddle, and its search for lower states, in the DFT code (73 atoms): 27 s on one H100.", "PBEsol single point of a clean slab, with the search for lower states, in the DFT code (72 atoms): 54 s on 16 vCPUs (AMD EPYC).", "PBEsol states of a free atom in the DFT code (1 atoms): 26 s on 8 vCPUs (Intel Xeon).", "PBEsol points that settle a saddle, and its search for lower states, in the DFT code (73 atoms): 23 s on one H100.", "HSE06+D3(BJ) single point of a clean slab, with the search for lower states, in the DFT code (72 atoms): 23 s on one H100.", "HSE06+D3(BJ) states of a free atom in the DFT code (1 atoms): 64 s on 8 vCPUs (Intel Xeon).", "HSE06+D3(BJ) single point of a clean slab, for its band edges, in the DFT code (72 atoms): 10 s on one H100.", "HSE06+D3(BJ) single points, with the search for lower states, in the DFT code (73 atoms): 40 s on one H100."]}